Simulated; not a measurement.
{"formula": "HgCd3Se4", "space_group": "P-43m", "property": "point defect", "of": {"defect": "In on Cd's site"}, "method": {"name": "DD-RSH-CAM supercell at one k-point, with the atoms held where r²SCAN+rVV10 left them after a search in PBEsol, and corrected for its size", "program": "VASP 6.6.1, with our DFT code for the band gap and the permittivities, and pydefect 0.10.1 for the correction", "known_error": "Seventeen donors' levels were 0.19 eV from measured ones on average, but the six deeper than 0.1 eV were 0.4 off and the worst 1.7."}, "notes": ["Charges from +1 to −1 were calculated, in a supercell of 48 atoms whose images lie 10.6 Å apart. There, at one mean-value k-point, away from Γ, VASP relaxed nine defect structures with PBEsol, and then, with r²SCAN+rVV10, the best at each charge that the defect held. A relaxation stops, often at its first step in the second functional, once it is predicted to gain under 4 meV more in the first or 8 meV in the second, and that gain is counted. One that runs out of steps may have up to 50 meV left. The size correction (after Kumagai and Oba) uses a static permittivity of 13.1.", "Only the nearest neighbours are listed, so longer bonds may be left out.", "A shallow level's depth isn't the hybrid's own, since the model takes its mass and permittivity from the study in r²SCAN.", "The remaining notes are on the crystal's structure and ground state.", "Without spin–orbit coupling, a narrow gap in r²SCAN+rVV10 of a compound of Sb, Te, Hg or Tl can be too wide as well as too narrow.", "With spin–orbit coupling a gap in r²SCAN+rVV10 is usually too narrow, so it needn't be nearer the real one than the gap without."], "values": {"host_band_gap_eV": 1.44, "stable_charges": [1, 0], "transition_levels": [{"charges": "+1/0", "above_valence_band_eV": 1.44, "below_conduction_band_eV": 0.0, "kind": "shallow donor"}]}, "structure": {"cell": {"a": 6.112}, "sites": [["Hg", "1a", 0, 0, 0], ["Cd", "3c", 0, 0.5, 0.5], ["Se", "4e", 0.2516, 0.2516, 0.2516]], "relaxed_in": "r²SCAN+rVV10", "starting_structure": "a calculated one from the Alexandria database"}, "ground_state": {"method": "r²SCAN+rVV10", "program": "our DFT code", "energy_above_hull_meV_per_atom": 9, "magnetic_order": "none"}, "notes_on_the_results": {"notes": ["VASP then ran DD-RSH-CAM on two of the defect's structures and on the perfect cell, with the atoms held. Those are the states that were stable in r²SCAN or might become so, and the hybrid hasn't tested any other charge. The valence-band top is the perfect cell's highest level, moved by r²SCAN's step from its k-point to the true top, and the gap of 1.4 eV is DD-RSH-CAM's by our DFT code. These values leave out spin–orbit coupling, which narrows the ground state's gap by 0.11 eV. DD-RSH-CAM's share of exact exchange falls from 100% at short range to 13% at long range, which is the inverse of the crystal's electronic permittivity, and is half way between at 0.4 Å.", "As the Fermi level rises through the gap, the defect's charge goes from +1 to 0. (+1/0) is shallow: no deeper state of its electron was found, and a hydrogen-like model with a calculated band mass of 0.083 free-electron masses binds it by under 0.01 eV. No negative state was found to be stable in the gap.", "Counting from the valence-band top, the study from r²SCAN+rVV10's energies, in HSE06's gap of 1.1 eV, has (+1/0) shallow, under 0.01 eV from the conduction-band bottom by a hydrogen-like model.", "At a charge of +1, it has 4 Se at 2.59 Å, where Cd had 4 Se at 2.64 Å."]}, "run_times": {"this_property": ["Our DFT code, r²SCAN DFPT permittivity and Born charges with their ground state (8 atoms, 256 k-points, further k-points of its own for the field's response): 45 s on 16 vCPUs (Intel Xeon).", "Our DFT code, RPA@r²SCAN dielectric matrix at one q-point with its ground state (8 atoms, 4 k-points, 952 empty bands, 150 eV screening cutoff): 20 s on 16 vCPUs (Intel Xeon).", "Our DFT code, DD-RSH-CAM single point (8 atoms, 5×5×5 k-mesh): 65 s on 16 vCPUs (Intel Xeon).", "Our DFT code, r²SCAN single point, 2 runs (8 atoms): 7 s (54 k-points) and 10 s (256 k-points) on 4 vCPUs (AMD EPYC).", "Our DFT code, r²SCAN single point with band energies, 2 runs (8 atoms, 5×5×5 k-mesh): 6 s (bands at 2 k-points) and 14 s (bands at 36 k-points) on 4 vCPUs (AMD EPYC).", "Our DFT code, HSE06 single point (8 atoms, 5×5×5 k-mesh): 26 s on 16 vCPUs (AMD EPYC).", "Our DFT code, r²SCAN single point with band energies (8 atoms, 5×5×5 k-mesh, bands at 4 k-points): 6 s on 4 vCPUs (Intel Xeon 6975P-C).", "Our DFT code, r²SCAN DFPT Γ-point phonons, permittivity and Born charges with their ground state (8 atoms, 256 k-points, further k-points of its own for the field's response): 2.3 min on 4 vCPUs (AMD EPYC 9R45).", "pydefect, finite-size charge corrections, 13 runs: 2 to 4 s each on 4 vCPUs, summing to 39 s.", "Its runs, timed or not, include those on the perfect crystal, and the semilocal search for the defect's structures."]}}